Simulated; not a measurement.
{"formula": "Cs5TaO4Cl2", "space_group": "Amm2", "property": "refractive index and optical absorption", "method": {"name": "r²SCAN+rVV10 by independent particles, moved to HSE06's gap, without excitons, local fields, phonons or spin–orbit coupling", "program": "dft", "known_error": "In our tests on 54 crystals with direct gaps over 1.2 eV, it missed the refractive index measured below the gap by 3% on average, while Abbe numbers were about a quarter too high, and absorption near the edge was often only half the measured."}, "notes": ["The onsets share the error of HSE06's gap. In our tests on 35 oxides of early transition metals to which it gave over 4 eV, HSE06's gap was always wider than the measured one, mostly an edge of absorption, by 1.0 eV on average.", "The remaining notes are on the crystal's structure and ground state.", "In a wide-gap oxide of Ti, V, Nb, Ta, Mo or W, the gap in r²SCAN+rVV10 is typically 0 to 15% below the measured edge of absorption, by our tests."], "values": {"refractive_index_at_long_wavelengths": 1.68, "electronic_permittivity": 2.84, "refractive_index_at_589_nm": 1.71, "refractive_index_at_589_nm_by_polarisation": {"along a": 1.71, "along b": 1.7, "along c": 1.71}, "birefringence_at_long_wavelengths": 0.006, "birefringence_at_589_nm": 0.006, "abbe_number": 46, "onset_of_direct_absorption_at_1_per_μm_eV": 6.01, "onset_above_band_gap_eV": 0.67, "onset_of_direct_absorption_at_10_per_μm_eV": 6.71, "direct_absorption_at_589_nm_per_μm": 0, "efficiency_of_an_ideal_solar_cell_0.5_μm_thick_by_direct_absorption_percent": 0.0}, "structure": {"cell": {"a": 9.183, "b": 10.878, "c": 7.029}, "sites": [["Cs", "2a", 0, 0, 0], ["Cs", "8f", 0.2939, 0.1781, 0.3676], ["Ta", "2b", 0.5, 0, 0.8746], ["O", "4c", 0.3363, 0, 0.0303], ["O", "4e", 0.5, 0.1393, 0.7195], ["Cl", "4d", 0, 0.1926, 0.6376]], "relaxed_in": "r²SCAN+rVV10", "starting_structure": "a calculated one from the Alexandria database"}, "ground_state": {"method": "r²SCAN+rVV10", "program": "dft", "energy_above_hull_meV_per_atom": 62, "magnetic_order": "none"}, "notes_on_the_results": {"notes": ["Every transition is moved up by 0.96 eV, which makes the least direct gap 5.35 eV, as in HSE06. That is also its band gap, to within 0.02 eV.", "The transition across r²SCAN+rVV10's least direct gap, at Γ, is forbidden or nearly so: its Kane energy 2|p|²/m is under 0.01 eV. The first transition at that point whose mean Kane energy is 1 eV or more lies 1.72 eV higher.", "Direct absorption that is under 1 per μm, but can still matter in a thick piece, begins at the least direct gap of 5.35 eV.", "Some polarisation reaches 1 per μm at 5.82 eV, and at 6.13 eV all of them do, a spread of 0.32 eV. By axis, it is first reached at 6.05 eV along a, 6.13 eV along b and 5.82 eV along c.", "Up to 12 eV, the mean ε₂, smoothed by 0.1 eV, has peaks of 3.7 at 7.9 eV and 3.3 at 9.8 eV."]}, "run_times": {"this_property": ["HSE06 single point with band energies (12 atoms, 18 k-points, bands at 5 k-points): 20 s on 16 vCPUs (Intel Xeon).", "r²SCAN+rVV10 single point with independent-particle optics (12 atoms, 48 k-points, 24-point k-mesh for the optics, 116 bands, k·p interpolation between the k-points): 50 s on 4 vCPUs (Intel Xeon).", "r²SCAN+rVV10 single point with independent-particle optics (12 atoms, 48 k-points, 1 k-point for the optics, 36 empty bands): 30 s on 4 vCPUs (Intel Xeon).", "Together these used 11 vCPU-minutes."]}}